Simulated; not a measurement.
{"formula": "MgMn2Br6", "space_group": "C2/m", "property": "refractive index and optical absorption", "method": {"name": "r²SCAN+U+rVV10 by independent particles, moved to HSE06's gap, without excitons, local fields, phonons or spin–orbit coupling", "program": "dft", "known_error": "We have no test on magnets, and in our tests on 54 other crystals with direct gaps over 1.2 eV, it missed the refractive index measured below the gap by 3% on average."}, "notes": ["In a magnet one shift for all transitions is crude, and those within an ion's own shell, which colour many such crystals, are missing. Local fields would lower the index and the absorption most for light polarised perpendicular to its layers. In our tests on four layered semiconductors, that index less the one within the layers was 0.2 to 0.6 too high, so a large birefringence may be half the real one, and a small one many times too small or of the wrong sign.", "The onsets share the error of HSE06's gap. We have no test on such salts of divalent manganese, and in our tests on ten ionic halides without moments, to which it gave 4 to 6 eV, HSE06 was 1.1 to 2.6 eV narrower than the measured band gap.", "The remaining notes are on the crystal's structure and ground state.", "In our tests on five chlorides and bromides, the gap in r²SCAN with a U was up to 1.5 eV too narrow.", "r²SCAN+U+rVV10 can choose the wrong magnetic order, or give one to a crystal that really has none."], "values": {"refractive_index_at_long_wavelengths": 1.91, "electronic_permittivity": 3.64, "refractive_index_at_589_nm": 1.95, "refractive_index_at_589_nm_by_polarisation": {"at 36° from c": 1.92, "along b": 1.96, "at 49° from a": 1.96}, "birefringence_at_long_wavelengths": 0.04, "birefringence_at_589_nm": 0.044, "abbe_number": 32, "onset_of_direct_absorption_at_1_per_μm_eV": 5.1, "onset_above_band_gap_eV": 0.79, "onset_of_direct_absorption_at_10_per_μm_eV": 5.69, "direct_absorption_at_589_nm_per_μm": 0, "efficiency_of_an_ideal_solar_cell_0.5_μm_thick_by_direct_absorption_percent": 0.0}, "structure": {"cell": {"a": 16.757, "b": 3.85, "c": 7.688, "beta": 103.1}, "sites": [["Mg", "2a", 0, 0, 0], ["Mn", "4i", 0.3337, 0, 0.6672], ["Br", "4i", 0.1638, 0, 0.0865], ["Br", "4i", 0.1684, 0, 0.5789], ["Br", "4i", 0.4987, 0, 0.7576]], "relaxed_in": "r²SCAN+U+rVV10 (U = 1.7 eV on Mn)", "starting_structure": "a calculated one from the Alexandria database"}, "ground_state": {"method": "r²SCAN+U+rVV10", "program": "dft", "energy_above_hull_meV_per_atom": 0, "magnetic_order": "antiferromagnetic"}, "notes_on_the_results": {"notes": ["Every transition is moved up by 0.64 eV, which makes the least direct gap 4.33 eV, as in HSE06. That is also its band gap, to within 0.02 eV.", "The transition across r²SCAN+U+rVV10's least direct gap is forbidden or nearly so: its Kane energy 2|p|²/m is under 0.01 eV. The first transition at that point whose mean Kane energy is 1 eV or more lies 1.20 eV higher.", "Direct absorption that is under 1 per μm, but can still matter in a thick piece, begins at the least direct gap of 4.33 eV.", "Some polarisation reaches 1 per μm at 4.97 eV, and at 5.36 eV all of them do, a spread of 0.39 eV. The first polarisation lies at 36° from c and the last along a, 65° apart.", "Up to 11 eV, the mean ε₂, smoothed by 0.1 eV, has peaks of 5.6 at 7.8 eV and 5.6 at 9.4 eV."]}, "run_times": {"this_property": ["HSE06 single point with band energies (18 atoms, 15 k-points, bands at 5 k-points, spin-polarised): 49 s on 16 vCPUs (Intel Xeon).", "r²SCAN+U+rVV10 single point with independent-particle optics (18 atoms, 80 k-points, 40-point k-mesh for the optics, 189 bands, k·p interpolation between the k-points, spin-polarised): 67 s on 16 vCPUs (AMD EPYC).", "r²SCAN+U+rVV10 single point with independent-particle optics (18 atoms, 80 k-points, 1 k-point for the optics, 63 empty bands, spin-polarised): 29 s on 16 vCPUs (AMD EPYC).", "Together these used 39 vCPU-minutes."]}}